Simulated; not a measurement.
{"formula": "Ba2Co(PO4)2", "space_group": "P2_1/c", "property": "phonon spectrum", "method": {"name": "harmonic phonons by finite displacements in r²SCAN+U", "program": "Our DFT code for the forces and phonopy 4.13 for the interpolation, with our own scripts for the force constants and sums", "known_error": "In our tests of r²SCAN, 11 of 136 crystals with a measured structure had an imaginary mode, and in 7 crystals whose lowest mode was at 20i to 73i cm⁻¹, VASP's lay within 9 cm⁻¹ of it."}, "notes": ["The force constants are from frozen waves at 8 distinct wavevectors, on a superlattice that is at least 10 Å across.", "The LO–TO splitting is from Born charges and ε∞ found by perturbation theory in our DFT code with PBEsol+U, on the crystal as relaxed in PBEsol+U, with a U of 3.32 eV on Co, so the longitudinal modes and the highest frequency are less sure than the rest.", "The zone's boundary is listed only where a wave doubles the cell.", "The dispersion's lines are in the reciprocal axes of the conventional cell, and run from Γ up to the wave that doubles the primitive cell. A point with * is interpolated, which is least sure for the lowest branches, and can make a real mode imaginary. At ζ = 0 the longitudinal modes have their shift for that direction. A mode with * that lies below the lowest calculated one may be the interpolation's own error. Only the lowest and the highest modes are listed, and … stands for the rest.", "A negative frequency is an imaginary one.", "Wavevectors q are in the reciprocal axes of the conventional cell.", "The remaining notes are on the crystal's structure and ground state.", "In our tests on oxides, the gap in r²SCAN with a U missed measured ones by 0.5 eV on average, and was about as often too wide as too narrow.", "r²SCAN+U can choose the wrong magnetic order, or give one to a crystal that really has none."], "caution": "Some of these results are doubtful; see the notes after them.", "structure": {"cell": {"a": 5.304, "b": 8.902, "c": 16.972, "beta": 107.28}, "sites": [["Ba", "4e", 0.0254, 0.1559, 0.2697], ["Ba", "4e", 0.1877, 0.7024, 0.9808], ["Co", "4e", 0.4062, 0.0139, 0.1354], ["P", "4e", 0.1861, 0.0918, 0.9229], ["P", "4e", 0.4187, 0.1106, 0.666], ["O", "4e", 0.1028, 0.6373, 0.6242], ["O", "4e", 0.2229, 0.0963, 0.0151], ["O", "4e", 0.2405, 0.5643, 0.391], ["O", "4e", 0.2452, 0.0307, 0.5879], ["O", "4e", 0.2896, 0.6133, 0.8332], ["O", "4e", 0.3122, 0.2275, 0.1688], ["O", "4e", 0.375, 0.202, 0.8987], ["O", "4e", 0.3913, 0.0266, 0.743]], "relaxed_in": "r²SCAN+U (U = 2.3 eV on Co)", "starting_structure": "a measured one from the Crystallography Open Database"}, "values": {"has_imaginary_modes": null, "highest_frequency_cm-1": 1164, "optical_frequencies_at_gamma_cm-1": [-5, 23, 34, 49, 52, 55, 56, 57, 65, 67, 68, 71, 71, 76, 77, 82, 82, 86, 89, 91, 92, 93, 96, 97, 105, 106, 107, 112, 116, 119, 122, 125, 126, 127, 136, 137, 142, 145, 147, 153, 156, 156, 161, 166, 166, 172, 173, 176, 179, 180, 185, 190, 192, 198, 199, 211, 214, 214, 216, 216, 218, 219, 225, 226, 229, 237, 239, 239, 241, 248, 248, 258, 258, 270, 271, 275, 277, 279, 281, 285, 285, 406, 409, 410, 414, 418, 419, 420, 422, 422, 426, 431, 431, 447, 451, 463, 466, 545, 549, 550, 551, 556, 556, 559, 561, 563, 563, 563, 567, 570, 572, 575, 577, 577, 581, 582, 584, 584, 595, 601, 601, 933, 934, 935, 936, 937, 938, 939, 939, 964, 965, 988, 990, 992, 992, 993, 998, 1005, 1007, 1009, 1014, 1015, 1017, 1018, 1026, 1039, 1041, 1044, 1060, 1099, 1103, 1133, 1164], "frequencies_at_zone_boundary_cm-1": {"q = (0, 0, 1/2)": [18, 18, 29, 29, 32, 32, 42, 42, 56, 56, 61, 61, 67, 67, 71, 71, 75, 75, 80, 80, 86, 86, 88, 88, 96, 96, 104, 104, 107, 107, 115, 115, 126, 126, 129, 129, 132, 132, 137, 137, 149, 149, 157, 157, 161, 161, 168, 168, 172, 172, 178, 178, 187, 187, 188, 188, 199, 199, 213, 213, 216, 216, 218, 218, 220, 220, 229, 229, 237, 237, 243, 243, 248, 248, 264, 264, 271, 271, 279, 279, 284, 284, 297, 297, 408, 408, 412, 412, 418, 418, 421, 421, 425, 425, 431, 431, 449, 449, 465, 465, 549, 549, 551, 551, 556, 556, 562, 562, 563, 563, 566, 566, 573, 573, 575, 575, 580, 580, 584, 584, 595, 595, 601, 601, 934, 934, 936, 936, 938, 938, 939, 939, 965, 965, 990, 990, 992, 992, 995, 995, 1009, 1009, 1012, 1012, 1018, 1018, 1029, 1029, 1043, 1043, 1061, 1061, 1101, 1101, 1164, 1164], "q = (0, 1/2, 0)": [20, 20, 43, 43, 45, 45, 52, 52, 56, 56, 61, 61, 65, 65, 70, 70, 74, 74, 77, 77, 84, 84, 87, 87, 98, 98, 101, 101, 113, 113, 118, 118, 120, 120, 124, 124, 132, 132, 140, 140, 145, 145, 156, 156, 163, 163, 164, 164, 175, 175, 178, 178, 186, 186, 192, 192, 197, 197, 201, 201, 216, 216, 222, 222, 224, 224, 230, 230, 240, 240, 250, 250, 258, 258, 259, 259, 270, 270, 272, 272, 279, 279, 287, 287, 409, 409, 412, 412, 422, 422, 423, 423, 424, 424, 427, 427, 450, 450, 465, 465, 548, 548, 553, 553, 555, 555, 558, 558, 562, 562, 565, 565, 574, 574, 579, 579, 581, 581, 584, 584, 590, 590, 601, 601, 934, 934, 936, 936, 937, 937, 939, 939, 979, 979, 987, 987, 993, 993, 994, 994, 1007, 1007, 1015, 1015, 1017, 1017, 1025, 1025, 1053, 1053, 1063, 1063, 1100, 1100, 1144, 1144], "q = (1/2, 0, 0)": [24, 42, 43, 46, 53, 53, 54, 63, 66, 70, 70, 72, 74, 79, 82, 82, 85, 87, 92, 92, 92, 93, 94, 95, 97, 98, 99, 101, 106, 111, 111, 114, 119, 119, 128, 130, 135, 141, 142, 143, 144, 149, 153, 157, 159, 160, 161, 167, 168, 171, 179, 180, 186, 188, 190, 190, 194, 198, 198, 204, 209, 214, 217, 219, 223, 224, 229, 229, 238, 241, 242, 245, 247, 250, 254, 254, 266, 267, 272, 275, 288, 290, 291, 293, 405, 407, 413, 417, 421, 423, 424, 424, 426, 428, 438, 443, 457, 457, 463, 466, 550, 552, 552, 553, 555, 557, 558, 558, 561, 562, 563, 563, 567, 569, 573, 575, 575, 582, 583, 584, 587, 594, 595, 597, 933, 934, 935, 935, 937, 938, 940, 940, 968, 969, 985, 988, 995, 998, 1003, 1003, 1012, 1015, 1015, 1020, 1027, 1029, 1030, 1037, 1046, 1052, 1059, 1071, 1098, 1105, 1123, 1125], "q = (0, 1/2, 1/2)": [28, 28, 40, 40, 47, 47, 48, 48, 52, 52, 60, 60, 65, 65, 71, 71, 75, 75, 77, 77, 80, 80, 96, 96, 97, 97, 107, 107, 109, 109, 113, 113, 121, 121, 126, 126, 129, 129, 142, 142, 148, 148, 151, 151, 161, 161, 164, 164, 177, 177, 179, 179, 185, 185, 193, 193, 199, 199, 200, 200, 215, 215, 221, 221, 224, 224, 232, 232, 240, 240, 245, 245, 252, 252, 269, 269, 270, 270, 271, 271, 279, 279, 287, 287, 410, 410, 411, 411, 422, 422, 424, 424, 425, 425, 426, 426, 450, 450, 465, 465, 548, 548, 553, 553, 556, 556, 558, 558, 562, 562, 565, 565, 573, 573, 580, 580, 581, 581, 584, 584, 590, 590, 601, 601, 934, 934, 936, 936, 937, 937, 939, 939, 982, 982, 983, 983, 993, 993, 993, 993, 1007, 1007, 1014, 1014, 1019, 1019, 1025, 1025, 1053, 1053, 1061, 1061, 1101, 1101, 1145, 1145], "q = (1/2, 0, 1/2)": [30, 30, 45, 45, 52, 52, 59, 59, 68, 68, 74, 74, 79, 79, 81, 81, 83, 83, 89, 89, 91, 91, 96, 96, 98, 98, 102, 102, 105, 105, 114, 114, 121, 121, 128, 128, 137, 137, 144, 144, 148, 148, 155, 155, 157, 157, 165, 165, 170, 170, 181, 181, 186, 186, 191, 191, 194, 194, 202, 202, 212, 212, 218, 218, 220, 220, 230, 230, 240, 240, 245, 245, 247, 247, 256, 256, 266, 266, 273, 273, 289, 289, 292, 292, 406, 406, 415, 415, 423, 423, 425, 425, 426, 426, 440, 440, 457, 457, 465, 465, 551, 551, 552, 552, 556, 556, 557, 557, 561, 561, 563, 563, 569, 569, 574, 574, 578, 578, 583, 583, 592, 592, 596, 596, 933, 933, 935, 935, 938, 938, 940, 940, 968, 968, 986, 986, 997, 997, 1002, 1002, 1013, 1013, 1020, 1020, 1026, 1026, 1034, 1034, 1051, 1051, 1064, 1064, 1102, 1102, 1125, 1125], "q = (1/2, 1/2, 0)": [41, 41, 46, 46, 49, 49, 60, 60, 66, 66, 69, 69, 73, 73, 78, 78, 81, 81, 86, 86, 88, 88, 96, 96, 101, 101, 104, 104, 110, 110, 114, 114, 121, 121, 128, 128, 139, 139, 144, 144, 149, 149, 155, 155, 158, 158, 161, 161, 169, 169, 184, 184, 189, 189, 193, 193, 195, 195, 205, 205, 211, 211, 217, 217, 220, 220, 231, 231, 239, 239, 245, 245, 248, 248, 255, 255, 267, 267, 267, 267, 290, 290, 292, 292, 407, 407, 416, 416, 420, 420, 424, 424, 433, 433, 438, 438, 457, 457, 465, 465, 551, 551, 554, 554, 556, 556, 556, 556, 562, 562, 564, 564, 567, 567, 574, 574, 577, 577, 584, 584, 590, 590, 596, 596, 934, 934, 935, 935, 938, 938, 939, 939, 976, 976, 980, 980, 995, 995, 996, 996, 1011, 1011, 1016, 1016, 1030, 1030, 1040, 1040, 1050, 1050, 1066, 1066, 1100, 1100, 1124, 1124], "q = (1/2, 1/2, 1/2)": [41, 41, 44, 44, 49, 49, 59, 59, 62, 62, 70, 70, 77, 77, 77, 77, 84, 84, 84, 84, 91, 91, 92, 92, 102, 102, 108, 108, 109, 109, 112, 112, 120, 120, 132, 132, 134, 134, 145, 145, 146, 146, 152, 152, 158, 158, 162, 162, 173, 173, 185, 185, 188, 188, 192, 192, 199, 199, 202, 202, 210, 210, 218, 218, 219, 219, 231, 231, 241, 241, 242, 242, 249, 249, 253, 253, 267, 267, 268, 268, 290, 290, 292, 292, 407, 407, 416, 416, 420, 420, 425, 425, 432, 432, 439, 439, 457, 457, 465, 465, 552, 552, 552, 552, 556, 556, 557, 557, 563, 563, 563, 563, 567, 567, 573, 573, 579, 579, 583, 583, 590, 590, 596, 596, 933, 933, 935, 935, 938, 938, 939, 939, 978, 978, 979, 979, 994, 994, 998, 998, 1013, 1013, 1013, 1013, 1030, 1030, 1045, 1045, 1046, 1046, 1065, 1065, 1101, 1101, 1124, 1124]}, "dispersion_cm-1": {"(ζ, 0, 0)": {"ζ = 0": [-5, 0, 0, 0, 23, 49, 52, 53, 55, 57, 64, 65, 67, 71, 71, 71, 76, "…", 1076, 1099, 1103, 1134, 1164], "ζ = 1/12*": [-15, 13, 24, 27, 29, 50, 53, 53, 55, 55, 65, 66, 67, 69, 72, "…", 1076, 1099, 1103, 1133, 1161], "ζ = 1/4*": [23, 36, 41, 42, 47, 51, 54, 56, 61, 64, 65, 67, 69, 70, 75, "…", 1074, 1098, 1102, 1129, 1144], "ζ = 1/2": [24, 42, 43, 46, 53, 53, 54, 63, 66, 70, 70, 72, 74, 79, 82, "…", 1071, 1098, 1105, 1123, 1125]}, "(0, ζ, 0)": {"ζ = 0": [-5, 0, 0, 0, 23, 34, 49, 52, 55, 56, 57, 67, 68, 69, 71, 72, 76, "…", 1062, 1099, 1103, 1133, 1164], "ζ = 1/12*": [-8, 9, 13, 15, 23, 35, 50, 52, 55, 56, 57, 67, 67, 68, 71, "…", 1063, 1099, 1103, 1133, 1163], "ζ = 1/4*": [11, 21, 24, 27, 43, 44, 51, 52, 55, 55, 56, 63, 64, 65, 67, "…", 1063, 1099, 1102, 1136, 1157], "ζ = 1/2": [20, 20, 43, 43, 45, 45, 52, 52, 56, 56, 61, 61, 65, 65, 70, 70, 74, 74, 77, 77, 84, 84, 87, 87, 98, 98, 101, 101, 113, 113, "…", 1025, 1025, 1053, 1053, 1063, 1063, 1100, 1100, 1144, 1144]}, "(0, 0, ζ)": {"ζ = 0": [-5, 0, 0, 0, 23, 34, 49, 52, 55, 56, 57, 65, 67, 69, 71, 71, 76, "…", 1063, 1099, 1103, 1161, 1164], "ζ = 1/12*": [-7, 5, 7, 9, 24, 34, 49, 50, 54, 57, 59, 65, 67, 69, 71, "…", 1063, 1099, 1103, 1162, 1164], "ζ = 1/4*": [4, 14, 17, 26, 30, 31, 43, 45, 52, 60, 60, 66, 66, 70, 71, "…", 1063, 1100, 1103, 1163, 1164], "ζ = 1/2": [18, 18, 29, 29, 32, 32, 42, 42, 56, 56, 61, 61, 67, 67, 71, 71, 75, 75, 80, 80, 86, 86, 88, 88, 96, 96, 104, 104, 107, 107, "…", 1029, 1029, 1043, 1043, 1061, 1061, 1101, 1101, 1164, 1164]}}, "density_of_states": {"bin_width_cm-1": 100, "percent_of_modes": [16, 21, 16, 0, 10, 15, 1, 0, 0, 10, 9, 2], "percent_imaginary": "<0.1"}, "mean_frequency_cm-1": null, "zero_point_energy_meV_per_atom": null, "vibrational_entropy_J_per_K_mol_atoms": null, "isochoric_heat_capacity_J_per_K_mol_atoms": null}, "ground_state": {"method": "r²SCAN+U", "program": "our DFT code", "energy_above_hull_meV_per_atom": 11, "magnetic_order": "antiferromagnetic"}, "notes_on_the_results": {"notes": ["It isn't settled whether any mode is imaginary. The lowest calculated mode is 5i cm⁻¹ at Γ. That mode's stiffness is within the calculation's noise of zero. It has 65% of its kinetic energy on O, 23% on Ba and 11% on P. O moves furthest.", "The optical frequencies at Γ are without the shift of the longitudinal modes, which takes none above the highest.", "The sums over the modes don't count as values, since they need every mode to be real, which is in doubt. With every imaginary mode taken as a real one of the same size, the sums over the zone give a mean frequency of 422 cm⁻¹, a zero-point energy of 78.5 meV per atom, and at 298 K an entropy of 22.0 and a heat capacity of 17.6 J/(K·mol of atoms). The lowest gap in the spectrum runs from 318 to 405 cm⁻¹.", "The forces are those of its calculated antiferromagnetic order at 0 K."]}, "run_times": {"this_property": ["Our DFT code, r²SCAN+U single point, 353 runs (spin-polarised): from 88 s (104 atoms, 16 k-points) to 27 min (208 atoms, 8 k-points) on 16 vCPUs, summing to 59 h.", "Our DFT code, PBEsol+U single point, 3 runs (104 atoms, spin-polarised): from 29 s (9 k-points) to 85 s (36 k-points) on 16 vCPUs (AMD EPYC), summing to 2.4 min.", "Our DFT code, PBEsol+U search for the lowest filling of the orbitals (104 atoms, 4 k-points, spin-polarised, light settings): 19 min on 16 vCPUs (AMD EPYC).", "Our DFT code, PBEsol+U relaxation (104 atoms, 9 k-points, spin-polarised, 6 steps): 59 s on 16 vCPUs (AMD EPYC).", "Our DFT code, PBEsol+U single point with band energies, 2 runs (104 atoms, 36 k-points, spin-polarised): 2.7 min (bands at 26 k-points) and 3.8 min (bands at 42 k-points) on 16 vCPUs (AMD EPYC).", "Our DFT code, PBEsol+U DFPT permittivity and Born charges with their ground state (104 atoms, 9 k-points, spin-polarised): 90 min on 32 vCPUs (Intel Xeon).", "phonopy, phonon spectrum and thermal properties from given force constants (52 atoms): 18 s on 4 vCPUs (AMD EPYC).", "phonopy, phonon density of states from given force constants (52 atoms): 5 s on 4 vCPUs (AMD EPYC).", "phonopy, phonon dispersion from given force constants (52 atoms): 2 s on 4 vCPUs (AMD EPYC).", "Together these used 994 vCPU-hours."]}}